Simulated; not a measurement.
{"formula": "NaAgPdSe2", "space_group": "Cmc2_1", "property": "spin–orbit splittings at the band edges", "method": {"name": "r²SCAN with spin–orbit coupling", "program": "dft", "known_error": "In our tests on 11 semiconductors with no atom heavier than tellurium, r²SCAN's split-off energies were typically 5% under the measured ones (in Carrier and Wei, arXiv:cond-mat/0403409), while its gaps are usually too narrow, and its spin splittings have had only one test against measurement (Sakano et al., arXiv:1205.3005)."}, "notes": ["The bands, and so the gap, were made self-consistent with spin–orbit coupling, with no atom moved.", "Coordinates of k are in the reciprocal axes of the conventional cell.", "The remaining notes are on the crystal's structure and ground state.", "r²SCAN puts Cu's and Ag's filled d levels too high, so such a compound's gap is typically 0.6 to 1.1 eV too narrow, and can close."], "caution": "Some of these results are doubtful; see the notes after them.", "values": {"r²SCAN_gap_without_the_coupling_eV": 0.06, "r²SCAN_gap_with_the_coupling_eV": 0.05, "valence_top_at": "near k = (0.01, 0.99, 0)", "conduction_bottom_at": "near k = (0.25, 0.5, 0)", "valence_spin_splitting_meV": 2, "valence_spin_splitting_coefficient_α_eV_Å": 0.09, "conduction_spin_splitting_meV": 10}, "structure": {"cell": {"a": 3.681, "b": 10.956, "c": 10.366}, "sites": [["Na", "4a", 0, 0.1726, 0], ["Ag", "4a", 0, 0.4403, 0.2275], ["Pd", "4a", 0, 0.1377, 0.3408], ["Se", "4a", 0, 0.2607, 0.718], ["Se", "4a", 0, 0.4563, 0.9675]], "relaxed_in": "r²SCAN", "starting_structure": "a calculated one, made by putting other elements into a structure from the Materials Project or the Crystallography Open Database and relaxing it with the learned potential PET-OMat"}, "ground_state": {"method": "r²SCAN", "program": "dft", "energy_above_hull_meV_per_atom": 20, "magnetic_order": "none"}, "notes_on_the_results": {"notes": ["r²SCAN's gap with the coupling, 0.05 eV, is well under HSE06's with spin–orbit coupling, 0.52, which can make the spin splittings many times too large.", "Without the coupling, neither edge is a threefold level that lies clear of the other bands, so no split-off energy is given.", "Spins at the valence edge: the band's two branches lie 1.6 meV apart. The edge lies 0.009 Å⁻¹ from the zone-boundary point k = (0, 1, 0), where time reversal makes them meet, and under 1 meV higher than the band there. Near that point they part by 2αk, with a linear coefficient α of 0.09 eV Å along [1 0 0], 0.07 along [0 1 0], and next to nothing at right angles to both. The spins turn the opposite way to k as k goes round the point, in Dresselhaus's pattern. Their component along any one axis makes up at most 60% of their squared length, with each direction of k weighted by its splitting squared. Rashba's pattern makes up 1% of the spins' squared length, with the same weights.", "Spins at the conduction edge: the band's two branches lie 9.7 meV apart. The edge is a valley away from the k-points at which time reversal makes them meet, so it has no linear coefficient. Of such points the band comes nearest to the edge at Γ, 392 meV higher, near which its branches part by 2αk, with α of 0.10 eV Å across [0 0 1] and next to nothing along it."]}, "run_times": {"this_property": ["r²SCAN+SOC single point with band energies (10 atoms, 80 k-points, with a search for the band edges over many further k-points): 45 s on 16 vCPUs (Intel Xeon)."]}}